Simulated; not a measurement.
{"formula": "Co2AsP", "space_group": "Pmc2_1", "property": "band gap", "method": {"name": "HSE06, without phonons or spin–orbit coupling", "program": "dft", "known_error": "In our tests HSE06 closed several narrow gaps, of up to 0.3 eV, and an optical one of 0.75 eV. A zero can also be false where the real crystal has a lower symmetry."}, "notes": ["The run keeps the crystal's symmetry, so it could miss a gap that needs orbitals or charges to order.", "The remaining notes are on the crystal's structure and ground state.", "r²SCAN puts the magnetic metals Cr, Fe and Co too low in energy beside many of their compounds, so one that has been made can seem unstable, most of all where that element is among its competing phases."], "caution": "Some of these results are doubtful; see the notes after them.", "values": {"band_gap_eV": 0.0, "sizes_of_the_largest_moments_within_atomic_spheres_μB": {"Co": 0.64}}, "structure": {"cell": {"a": 3.354, "b": 5.733, "c": 5.113}, "sites": [["Co", "2a", 0, 0.0398, 0], ["Co", "2b", 0.5, 0.4413, 0.0103], ["As", "2a", 0, 0.3345, 0.6964], ["P", "2b", 0.5, 0.1615, 0.2962]], "relaxed_in": "r²SCAN", "starting_structure": "a calculated one from the Open Quantum Materials Database"}, "ground_state": {"method": "r²SCAN", "program": "dft", "energy_above_hull_meV_per_atom": 88, "band_gap_eV": 0.0, "magnetic_order": "ferromagnetic"}, "notes_on_the_results": {"notes": ["Neither spin has a gap at the Fermi level in HSE06.", "HSE06's run for the gap ends with other moments than the ground state's: the net moment per formula unit goes from 0.61 to 0.95 μB.", "The remaining notes are on the crystal's structure and ground state.", "DFT often gives a metal weak moments that the real one lacks, so this one's may not be real."]}, "run_times": {"this_property": ["HSE06 single point with band energies (8 atoms, 192 k-points, bands at 6 k-points, spin-polarised): 1.9 min on 16 vCPUs (Intel Xeon).", "HSE06 single point (8 atoms, 192 k-points, spin-polarised): 80 s on 16 vCPUs (Intel Xeon).", "Together these used 53 vCPU-minutes."]}}